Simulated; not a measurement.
{"formula": "SrSeO3", "space_group": "Pnma", "property": "Bader charges", "method": {"name": "r²SCAN, with Bader's analysis of the density", "program": "our DFT code", "known_error": "In our tests on over 100 crystals, our DFT code's and VASP's mean charges of an element differed by 0.01 e in the median, and by about 0.3 e at most, in perchlorates, where our DFT code's match a calculation with all the electrons."}, "notes": ["A Bader charge is not an oxidation state: in a salt it's usually smaller, and in an alloy it also counts how the atoms share the space.", "Our own script averages the atoms' charges, and gives any maximum of the density on a bond between two like atoms of a non-metal or metalloid to those atoms.", "The remaining notes are on the crystal's structure and ground state.", "The gap in r²SCAN is typically 20 to 30% too narrow, by our tests."], "values": {"mean_charges_e": {"Sr": 1.69, "Se": 1.99, "O": -1.23}, "mean_basin_volumes_Å3": {"Sr": 17.0, "Se": 13.6, "O": 15.3}}, "structure": {"cell": {"a": 12.519, "b": 5.475, "c": 4.467}, "sites": [["Sr", "4c", 0.1498, 0.25, 0.0279], ["Se", "4c", 0.421, 0.25, 0.9983], ["O", "4c", 0.4452, 0.25, 0.6241], ["O", "8d", 0.1647, 0.5103, 0.5331]], "relaxed_in": "r²SCAN", "starting_structure": "a calculated one from the Materials Project"}, "ground_state": {"method": "r²SCAN", "program": "our DFT code", "energy_above_hull_meV_per_atom": 0, "magnetic_order": "none"}, "run_times": {"this_property": ["Our DFT code, r²SCAN single point with Bader charges (20 atoms, 120 k-points): 21 s on 4 vCPUs (AMD EPYC)."]}}